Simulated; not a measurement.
{"formula": "Ca2LaSbO6", "space_group": "P2_1/c", "property": "Seebeck coefficient against doping and temperature", "of": {"carriers": "holes"}, "method": {"name": "Boltzmann equation at a constant relaxation time, on HSE06's bands with spin–orbit coupling, as our own script fitted them to its levels and r²SCAN's", "program": "The DFT code and BoltzTraP2 26.3.1", "known_error": "In our only tests with gaps over 1 eV in r²SCAN, on three oxides and TiCoSb, whose gaps reach 2.2 eV, it fell short of all 14 measured coefficients, typically by a third. Our checks add no k-points between the lines that a note describes, so a value can occasionally be off by several times what they show, above all where many bands cross near an edge, as in a supercell."}, "notes": ["Each mass is that of one parabolic band with as many holes and the same conductivity or Seebeck coefficient.", "The values without an axis are for grains of all orientations side by side. In so low a symmetry the axes are the conductivity's principal ones, which are found anew at each doping and temperature.", "While one sign of carrier conducts, the coefficient depends on how the relaxation time changes with energy, and not on its length. The second set of values has scattering in proportion to the density of states, which in doped crystals missed measurements by more, nearly always falling short, and sometimes had the wrong sign.", "Doping only moves the Fermi level in the static crystal's bands, which is crude at 10²¹ per cm³. Phonon drag and polarons are left out, and whether the crystal can be so doped or so heated isn't calculated.", "The remaining notes are on the crystal's structure and ground state.", "A real form can lie above another if it is made at high pressure or temperature. DFT can also misrank two forms, as r²SCAN puts rutile above anatase, and hcp Co above bcc.", "The gap in r²SCAN is typically 20 to 30% too narrow, by our tests."], "caution": "Some of these results are doubtful; see the notes after them.", "structure": {"cell": {"a": 5.67, "b": 5.984, "c": 10.044, "beta": 124.73}, "sites": [["Ca", "4e", 0.2497, 0.0488, 0.737], ["La", "2a", 0, 0, 0], ["Sb", "2d", 0.5, 0, 0.5], ["O", "4e", 0.1551, 0.0756, 0.278], ["O", "4e", 0.2553, 0.6708, 0.046], ["O", "4e", 0.4191, 0.2249, 0.0838]], "relaxed_in": "r²SCAN", "starting_structure": "a calculated one from the Materials Project"}, "values": {"net_doping_per_cm3": [1e+18, 1e+19, 1e+20, 1e+21], "seebeck_coefficient_microvolt_per_K": {"300 K": [631, 434, 252, 115], "600 K": [757, 559, 363, 182], "900 K": [810, 612, 414, 222]}, "seebeck_coefficient_with_scattering_by_density_of_states_microvolt_per_K": {"300 K": [529, 332, 145, 39], "600 K": [656, 458, 264, 102], "900 K": [731, 533, 337, 157]}, "seebeck_coefficient_by_axis_microvolt_per_K": {"best conducting": {"300 K": [638, 441, 257, 117], "600 K": [756, 558, 362, 178], "900 K": [800, 601, 404, 209]}, "second": {"300 K": [612, 415, 233, 119], "600 K": [770, 572, 376, 200], "900 K": [838, 639, 442, 253]}, "third": {"300 K": [627, 431, 249, 104], "600 K": [748, 550, 355, 180], "900 K": [820, 622, 425, 238]}}, "conductivity_over_relaxation_time_1e18_per_ohm_m_s": {"300 K": [0.013, 0.13, 1.2, 9.4], "600 K": [0.0088, 0.088, 0.86, 7.6], "900 K": [0.0068, 0.068, 0.68, 6.2]}, "conductivity_over_relaxation_time_by_axis_1e18_per_ohm_m_s": {"best conducting": {"300 K": [0.025, 0.25, 2.4, 19], "600 K": [0.018, 0.18, 1.8, 15], "900 K": [0.013, 0.13, 1.3, 12]}, "second": {"300 K": [0.007, 0.069, 0.64, 4.5], "600 K": [0.0044, 0.044, 0.43, 3.9], "900 K": [0.0037, 0.037, 0.37, 3.5]}, "third": {"300 K": [0.0063, 0.062, 0.58, 4.3], "600 K": [0.0042, 0.042, 0.41, 3.4], "900 K": [0.0033, 0.033, 0.32, 3.0]}}, "fermi_level_below_the_valence_band_top_eV": {"300 K": [-0.12, -0.06, 0.01, 0.1], "600 K": [-0.32, -0.2, -0.08, 0.06], "900 K": [-0.54, -0.37, -0.19, 0.01]}, "conductivity_mass_in_electron_masses": {"300 K": [2.2, 2.2, 2.3, 3.0], "600 K": [3.2, 3.2, 3.3, 3.7], "900 K": [4.1, 4.1, 4.2, 4.5]}, "seebeck_mass_in_electron_masses": {"300 K": [2.9, 2.9, 3.2, 4.3], "600 K": [3.9, 3.9, 3.9, 4.1], "900 K": [3.9, 3.9, 3.9, 3.9]}, "highest_power_factor_over_relaxation_time_1e10_W_per_m_K2_s": {"300 K": 13, "600 K": 25, "900 K": 31}, "doping_at_that_power_factor_per_cm3": {"300 K": 8e+20, "600 K": 1e+21, "900 K": 1e+21}, "seebeck_coefficient_at_that_power_factor_microvolt_per_K": {"300 K": 127, "600 K": 182, "900 K": 222}, "gap_of_these_bands_eV": 5.34}, "ground_state": {"method": "r²SCAN", "program": "dft", "energy_above_hull_meV_per_atom": 64, "magnetic_order": "none"}, "notes_on_the_results": {"notes": ["The bands are r²SCAN's, corrected by a fit to HSE06's own levels at 38 k-points. Near the edges the fit misses a point that is left out of it by about 5 meV, on average.", "The bands have a gap of 5.34 eV, against a gap of 4.29 eV in r²SCAN with spin–orbit coupling. HSE06 places f bands only roughly, so these results would be unreliable if the narrow f bands of La lay near a band edge, which this calculation doesn't tell.", "Within 0.3 eV of their top, the valence bands have maxima at the zone-boundary point k = (0.5, 0, −1) (one valley), at the zone-boundary point k = (0, 0.5, 0.5) (one valley, 0.12 eV lower) and at the zone-boundary point k = (0.5, 0, −1) (one valley, 0.19 eV lower). Here k is in the reciprocal axes of the conventional cell. Valleys with a barrier of under 15 meV between them count as one. Where two bands cross, the interpolation can make the crossing look like a valley.", "The sums count the calculated bands' states within 1.2 eV of the band edges, with BoltzTraP2's limit on the Fermi function's argument (fd._FD_XMAX) set to 60. For the second set, our script finds the mean squared velocity at each energy in bins of 0.005 meV, on up to eight randomly shifted k-meshes.", "BoltzTraP2 interpolated the bands from 1,261 k-points that symmetry leaves distinct, and misses further points near the edges by about 1 meV. The crystal's lattice planes lie up to 8.3 Å apart, so each k-point near a band edge was put on a line of 16 across the zone, at right angles to those planes. As a check, the sums were repeated with lines of half as many, and with a Fourier series that is smoother from one line to the next, each time with other random shifts. That changes the given tables of Seebeck coefficients and conductivities by 1% or less, with a coefficient's size taken as at least 86 μV/K and at most 500.", "The highest power factor is sought among the dopings of 10¹⁷ to 10²¹ per cm³ that give the coefficient the carriers' own sign, and leave the Fermi level within 0.5 eV of the gap. At 600 and 900 K it is still rising at one of those limits.", "The remaining notes are on the crystal's structure and ground state.", "The crystal lies 64 meV per atom above another structure of this formula, one from the Materials Project in space group Pc."]}, "run_times": {"this_property": ["r²SCAN+SOC single point with band energies, 19 runs (20 atoms, 36 k-points): from 18 s (bands at 8 k-points) to 7.5 min (bands at 81 k-points) on 16 vCPUs, summing to 26 min.", "Gaussian-process model of a hybrid's correction to the bands, 3 runs: 2 to 3 s each on 4 vCPUs (AMD EPYC), summing to 7 s.", "HSE06+SOC single point with band energies, 3 runs (20 atoms, 18 k-points, light settings): from 1.9 min to 2.2 min (both of those: bands at 9 k-points) on 32 vCPUs, summing to 6.2 min.", "BoltzTraP2, band interpolation and Boltzmann transport, 3 runs (20 atoms, 17 bands): from 44 s to 66 s (both of those: 1,261 irreducible k-points) on 4 vCPUs, summing to 2.8 min.", "BoltzTraP2, band interpolation and search for valleys (20 atoms, 17 bands, 213 irreducible k-points): 4 s on 4 vCPUs (Intel Xeon).", "Together these used 10 vCPU-hours."]}}